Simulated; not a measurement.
{"material": "amorphous Si₆₃Al₃₇ oxynitride with 35% N", "family": "silicate glasses and oxynitrides", "design": {"base": "Si", "second": "Al", "second_percent": 37, "third": null, "third_percent": 0, "fourth": null, "fourth_percent": 0, "nitrogen": 35}, "nominal_atomic_percent": {"Al": 14.54, "N": 21.25, "O": 39.46, "Si": 24.76}, "method": "One cell of this glass, which learned potentials quenched from the melt and DFT then relaxed. One cell's values scatter about the glass's. Springs kept the hot anions from pairing. So fast a quench leaves more disorder than a real glass has, and the composition may really crystallise or unmix. VASP then calculated the cells in r²SCAN+rVV10 at one k-point, without spin. A cell counts as relaxed if no force is over 0.15 eV/Å. A learned potential proposes how the ions follow a strain or a field, and directions in which it slides are pinned. That can leave one cell's modulus a fifth too high. The moduli are Voigt's averages, an upper bound. Neighbours are counted within 1.32 times the cation's usual distance to its three nearest anions, and their means are over the cations. The mean bond length averages each kind of bond's median. The formation energy is from the elements' crystals and molecules, whose runs had their own cutoff and k-meshes, with no correction. The electrons' responses are plain r²SCAN's. The spectrum is of independent electrons on a finer mesh, with the empty bands raised by HSE06's shift. Tauc's line is fitted where α is 30,000 to 200,000 per cm, and no gap is given where it ends well below the cells' lowest transitions. The index is at 633 nm, from ε∞ in a finite field, with that spectrum's dispersion.", "check_against_measurements": {"summary": "Against measurements on dense films and bulk glasses of oxides and oxynitrides, this method's mean error, and its root-mean-square error in a change, were: density 1% low and 5% (45 cases); Young's modulus 18% low and 21% (29 cases); index 1% high and 3% (34 cases); dielectric constant κ 3% low and 37% (76 cases); Tauc gap 13% low and 23% (31 cases, and 1 with no value). Over amorphous materials of all sorts, they were 1% high and 2% for 50 bond lengths, and 1% high and 13% for 53 coordination numbers. No formation energy or thermal conductivity was compared.", "properties": {"density": {"bar": "met", "least_change_taken_as_resolved": "12%"}, "Young's modulus": {"bar": "missed, with an error in a change of 21% (23% among films), against a bar of 11% and 64% for predicting no change", "least_change_taken_as_resolved": "26%"}, "refractive index": {"bar": "missed, with an error in a change of 4.1% among films, against a bar of 3.5% and 19% for predicting no change", "least_change_taken_as_resolved": "7%"}, "dielectric constant κ": {"bar": "missed, with an error in a change of 37% (45% among films), against a bar of 15% and 90% for predicting no change", "least_change_taken_as_resolved": "45%"}, "Tauc gap": {"bar": "missed, with an error in a change of 23%, against a bar of 9% and 39% for predicting no change", "least_change_taken_as_resolved": "26%"}, "mean bond length": {"bar": "missed, with an error in a change of 2.7% among films, against a bar of 2% and 22% for predicting no change", "least_change_taken_as_resolved": "4%"}, "mean coordination number": {"bar": "missed, with an error in a change of 13% (15% among films), against a bar of 10% and 69% for predicting no change", "least_change_taken_as_resolved": "17%"}}}, "atoms_in_the_cell": {"Al": 14, "N": 20, "O": 39, "Si": 24}, "density_g_per_cm3": 2.841, "youngs_modulus_gpa": 151.146, "mean_coordination": 4.184, "mean_bond_length_angstrom": 1.74, "formation_energy_ev_per_atom": -2.316, "static_dielectric_constant": 6.554, "refractive_index": 1.732, "tauc_gap_ev": 5.813, "bulk_modulus_gpa": 99.849, "shear_modulus_gpa": 60.569, "electronic_dielectric_constant": 2.946, "hse06_gap_between_levels_at_gamma_ev": 4.562, "failures": [], "structure_from_the_learned_potential": {"cubic_cell_side_angstrom": 10.479, "positions_angstrom": {"Al": [[4.512, 8.516, 7.144], [0.69, 0.895, 8.741], [1.846, 1.371, 2.193], [5.01, 0.366, 2.664], [2.077, 6.516, 4.371], [5.93, 4.953, 3.54], [9.538, 7.489, 1.847], [2.7, 4.508, 2.182], [1.617, 7.223, 0.988], [4.602, 5.569, 0.677], [0.721, 9.17, 3.482], [4.563, 1.24, 6.948], [6.902, 9.243, 6.137], [3.396, 8.884, 2.478]], "N": [[4.577, 4.474, 2.348], [1.702, 2.545, 8.7], [5.603, 10.119, 7.164], [6.362, 6.826, 3.68], [5.576, 1.85, 1.681], [7.313, 3.73, 3.201], [6.163, 4.96, 5.426], [8.281, 6.97, 5.986], [1.721, 3.714, 6.115], [10.212, 7.495, 7.899], [10.137, 1.819, 7.429], [4.797, 3.999, 10.267], [2.722, 2.87, 1.19], [6.378, 9.536, 9.928], [5.799, 6.81, 0.202], [8.176, 7.842, 0.783], [7.333, 9.274, 4.397], [0.872, 1.187, 0.318], [8.285, 5.126, 0.347], [2.037, 7.828, 3.033]], "O": [[3.974, 8.611, 0.864], [3.231, 0.21, 2.429], [1.013, 9.721, 5.111], [7.916, 9.077, 7.626], [9.76, 7.997, 3.627], [10.299, 9.819, 9.541], [10.001, 3.458, 4.579], [0.455, 0.201, 2.541], [7.669, 1.083, 8.31], [6.086, 1.107, 3.96], [5.383, 2.473, 6.032], [0.54, 4.073, 10.449], [7.955, 3.069, 6.358], [6.331, 3.948, 8.043], [8.15, 0.604, 5.823], [1.623, 7.815, 9.802], [0.133, 6.188, 1.34], [8.724, 10.469, 0.905], [4.618, 1.915, 8.56], [1.802, 2.329, 3.671], [9.026, 5.673, 3.712], [2.835, 5.906, 1.041], [5.857, 7.708, 6.267], [1.409, 9.81, 7.812], [3.065, 8.535, 6.203], [0.278, 8.714, 1.324], [10.303, 4.666, 7.609], [3.926, 4.373, 7.674], [4.77, 9.134, 3.563], [6.462, 9.491, 2.007], [8.243, 1.296, 3.088], [0.452, 6.491, 5.488], [1.649, 4.89, 3.576], [4.324, 8.12, 8.779], [3.034, 0.693, 6.296], [3.329, 5.811, 5.352], [2.041, 6.04, 7.53], [7.654, 6.754, 8.731], [9.818, 3.749, 2.096]], "Si": [[2.883, 4.919, 6.631], [5.075, 8.275, 10.174], [1.511, 2.757, 10.356], [9.796, 4.757, 0.799], [6.278, 8.466, 3.357], [0.481, 6.097, 7.244], [0.7, 3.202, 7.474], [9.451, 6.816, 4.756], [10.378, 10.34, 0.872], [4.533, 3.095, 1.169], [1.162, 3.501, 4.515], [7.485, 6.491, 10.385], [8.518, 7.511, 7.648], [2.136, 9.856, 6.242], [6.764, 10.223, 8.437], [7.534, 9.383, 0.719], [0.69, 8.616, 8.816], [4.897, 3.503, 8.683], [7.607, 0.436, 4.305], [8.975, 4.041, 3.438], [8.521, 1.721, 7.026], [6.631, 6.535, 5.391], [6.847, 2.2, 2.777], [6.418, 3.638, 6.445]]}}, "structure_relaxed_by_dft": {"cubic_cell_side_angstrom": 10.456, "positions_angstrom": {"Al": [[4.495, 8.494, 7.112], [0.691, 0.898, 8.742], [1.849, 1.372, 2.188], [5.012, 0.36, 2.649], [2.079, 6.516, 4.368], [5.927, 4.937, 3.525], [9.495, 7.466, 1.837], [2.692, 4.485, 2.188], [1.616, 7.214, 1.006], [4.578, 5.555, 0.679], [0.695, 9.154, 3.466], [4.534, 1.239, 6.921], [6.901, 9.233, 6.118], [3.382, 8.873, 2.487]], "N": [[4.571, 4.449, 2.344], [1.716, 2.536, 8.68], [5.579, 10.1, 7.129], [6.348, 6.807, 3.663], [5.589, 1.83, 1.658], [7.305, 3.714, 3.194], [6.155, 4.943, 5.41], [8.262, 6.949, 5.979], [1.727, 3.715, 6.104], [10.184, 7.479, 7.891], [10.123, 1.807, 7.42], [4.796, 3.99, 10.243], [2.729, 2.851, 1.187], [6.331, 9.531, 9.905], [5.77, 6.8, 0.204], [8.145, 7.842, 0.76], [7.341, 9.242, 4.377], [0.867, 1.188, 0.315], [8.275, 5.129, 0.358], [2.022, 7.815, 3.029]], "O": [[3.942, 8.595, 0.87], [3.231, 0.218, 2.425], [0.971, 9.685, 5.109], [7.89, 9.061, 7.62], [9.725, 7.976, 3.615], [10.276, 9.805, 9.527], [9.987, 3.43, 4.577], [0.445, 0.217, 2.543], [7.637, 1.091, 8.291], [6.098, 1.103, 3.946], [5.358, 2.465, 6.006], [0.558, 4.073, 10.426], [7.939, 3.046, 6.32], [6.332, 3.927, 8.02], [8.146, 0.579, 5.821], [1.616, 7.8, 9.798], [0.133, 6.177, 1.349], [8.686, 0.016, 0.889], [4.618, 1.901, 8.539], [1.817, 2.327, 3.662], [9.019, 5.644, 3.711], [2.825, 5.891, 1.057], [5.843, 7.698, 6.243], [1.409, 9.781, 7.797], [3.049, 8.512, 6.165], [0.262, 8.706, 1.341], [10.282, 4.649, 7.598], [3.929, 4.366, 7.66], [4.76, 9.119, 3.569], [6.436, 9.492, 2.001], [8.263, 1.299, 3.086], [0.455, 6.485, 5.483], [1.644, 4.886, 3.578], [4.295, 8.106, 8.747], [3.008, 0.696, 6.268], [3.34, 5.805, 5.334], [2.044, 6.031, 7.52], [7.611, 6.734, 8.706], [9.811, 3.727, 2.091]], "Si": [[2.891, 4.916, 6.614], [5.038, 8.258, 10.151], [1.524, 2.751, 10.332], [9.789, 4.749, 0.801], [6.266, 8.448, 3.347], [0.483, 6.084, 7.237], [0.709, 3.188, 7.46], [9.428, 6.797, 4.747], [10.344, 10.332, 0.877], [4.538, 3.078, 1.165], [1.171, 3.494, 4.51], [7.454, 6.479, 10.361], [8.49, 7.495, 7.636], [2.112, 9.832, 6.223], [6.719, 10.218, 8.417], [7.501, 9.382, 0.704], [0.688, 8.598, 8.805], [4.898, 3.492, 8.665], [7.617, 0.426, 4.292], [8.964, 4.013, 3.435], [8.512, 1.712, 7.015], [6.613, 6.519, 5.377], [6.85, 2.187, 2.757], [6.405, 3.621, 6.42]]}}, "run_times": ["melt and quench on the learned potential PET-MAD-S 1.6 (with VASP's single points, to correct its pressure), 6 runs (97 to 102 atoms): 5,309 to 6,424 s each on 4 vCPUs (AMD EPYC).", "r²SCAN+rVV10 relaxation in VASP, 6 runs (97 to 102 atoms): 246 to 646 s each on 16 vCPUs (AMD EPYC).", "r²SCAN response to a field in VASP, 4 runs (97 to 102 atoms): 737 to 1,071 s each on 16 vCPUs (AMD EPYC).", "r²SCAN+rVV10 force constants in VASP, 4 runs (97 to 102 atoms): 348 to 717 s each on 16 vCPUs (AMD EPYC, Intel Xeon).", "r²SCAN+rVV10 elastic constants in VASP, 6 runs (97 to 102 atoms): 545 to 741 s each on 16 vCPUs (AMD EPYC, Intel Xeon).", "HSE06 levels in VASP, 4 runs (97 to 102 atoms): 105 to 130 s each on 16 vCPUs (AMD EPYC).", "r²SCAN optical spectrum in VASP, 4 runs (97 to 102 atoms): 388 to 461 s each on 16 vCPUs (AMD EPYC, Intel Xeon)."]}